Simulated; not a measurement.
{"capacitor": "A film of tetragonal (P4mm) PbZr₀.₅Ti₀.₅O₃ (001), 17 cation planes thick, ending in PbO, at the polar bulk's lattice, between Cu(001) electrodes", "model": "It's a periodic stack at 0 K, which starts as one domain with abrupt, coherent interfaces, though the search may move their outermost anions. One slab of the electrode joins the film's top to the next image's bottom, which shorts the capacitor. The cell's area is 31.8 Å², each plane has 2 of the film's cations, and the electrodes are strained onto it. The alloy is one ordered arrangement, with the same composition in every layer, so its gap can differ from a random alloy's. All but three planes at each face of the film move sideways as one, so in its middle the octahedra can't tilt, nor the film polarise in its plane. Each electrode is centred on the fourfold axis of a simple perovskite's cell, and the stack is held to whatever symmetry it has.", "method": "Plane-wave PAW DFT in VASP 6.6.1 at 520 eV, with 8 irreducible k-points, Gaussian smearing of 0.15 eV and no spin. For each face the learned potential PET-MAD proposed structures, from the registries that keep a simple perovskite's fourfold axis, at one orientation of the electrode. Where it found several low ones, they were ranked by three DFT steps each, in a film of 9 cation planes whose middle was held as in the bulk. The whole stack's atoms and its third cell vector were then relaxed in r²SCAN+rVV10, with PET-MAD proposing the steps. Every other method is a single point on that structure. A barrier is the distance from the Fermi level to the film's band edge, extrapolated to its outermost cations along the straight line of the electrostatic potential at its middle's atoms, whose slope is the field. In a polar (001) fluorite that line is fitted with a tail from each face, which falls to 31% a plane, so its field is the one that the middle would have without the faces' distortions. r²SCAN+rVV10's edges are those of a crystal that repeats the film's middle, on a Γ-centred mesh and without spin–orbit coupling. Each other method's edges are those, moved by its difference from r²SCAN+rVV10 in the bulk. r²SCAN+rVV10, PBEsol, LDA and RPBE, whose gaps are too small, are each self-consistent in the whole stack. The values with HSE06's edges keep r²SCAN+rVV10's potential and Fermi level in the stack. HSE06's shift of the bulk's edges is calculated with the PAW file Pb_d, and everything else with Pb_d_GW. The polarisation is the Berry phase of the crystal that repeats the middle, and the displacement field adds the electrons' response to the film's field, by PBEsol's optical permittivity. A layer's offset is null where it lacks a fifth or more of the bulk's anions. A contact is a pair within 1.2 times the sum of its covalent radii, and isn't a bond where anions lie between two metals.", "known_errors": "These ideal interfaces miss our marks against measured ones, which are rough, oxidised and full of defects. Our 52 barriers with HSE06's edges are a mean of 0.6 eV (28%) off, counting three that we couldn't calculate as wholly wrong, and their changes between electrodes 0.47 eV (94%), with 71% of signs right. In GaN the Fermi level always came out too near the valence band, by up to 1.2 eV. In our own tests, HSE06 in the whole stack differed from its edges alone by a mean of 0.15 eV, and by up to 0.7 (25%). An electrode twice as thick moved two stacks' barriers by up to 0.07 eV (3%), and Quantum ESPRESSO matched VASP's PBEsol barriers to a mean of 0.01 eV (under 1%). The barriers' changes on switching also miss our mark. Eight are a mean of 0.7 eV (130%) from measured ones, which is worse than guessing no change. SrRuO₃'s screening length on BaTiO₃ is 2.1 and 3.4 times two measured ones. An electrode twice as thick moved two stacks' changes by 0.05 eV (14 and 10%). Faces of nearly the same energy can have very different barriers, and the search can miss a lower one. Between HfO₂, Hf₀.₅Zr₀.₅O₂ and ZrO₂ on one electrode, beyond the usual shift between those films, 30% of the barriers differed by over 0.25 eV (14% of their mean), and the worst by 2.5 eV, which can reverse the change on switching. So such a difference may come from the face that was found, and not from the film or electrode.", "numerical_checks": "The relaxation took 7 DFT points, and left a largest force of 0.018 eV/Å. A single point with spin ended with no moment over 0.05 µB. A finer k-mesh moves PBEsol's barriers by up to 0.008 eV (0.3% of its gap), and the voltage across the film from -0.128 to -0.125 V (by 2%).", "doubts": ["Some of these results are doubtful; see the notes after them."], "the_film's_bulk": {"lattice": "stress-free", "atoms_in_its_cell": 10, "that_cell's_r²SCAN+rVV10_edges_A": [5.64, 5.64, 4.257], "angles_deg": [90.0, 90.0, 90.0], "gaps_eV": {"r²SCAN+rVV10": 2.8, "PBEsol": 2.39, "LDA": 2.34, "RPBE": 2.49, "TASK": 3.41, "HSE06": 3.51}, "the_polar_phase's_r²SCAN+rVV10_polarisation_across_the_film_uC_per_cm2": 84.5, "its_PBEsol_optical_permittivity": 6.25}, "the_electrodes": {"crystal": "fcc Cu", "face": "Cu(001)", "r²SCAN+rVV10_bulk_a_b_c_A": [3.569, 3.569, 3.569], "principal_strains_to_fit_the_film_percent": [0.0, 0.0], "atomic_planes": 6, "atoms_in_its_first_plane": {"Cu": 5}}, "on_switching": {"about": "The downward state is the upward one inverted. Each electrode starts from one registry in both polarities, but this stack has no rotation axis to hold it, so its faces can slide and distort as they relax. The effective screening length is ε₀ times the barrier's change over the displacement field's, and is negative where that bonding outweighs the imperfect screening.", "either_electrode": {"electron_barrier_with_the_polarisation_pointing_away_less_towards_it_eV": {"r²SCAN+rVV10": 0.06, "PBEsol": 0.13, "LDA": 0.15, "RPBE": 0.13, "the_methods_agree_in_sign": "yes", "PBEsol_on_a_finer_k-mesh": 0.13}, "r²SCAN+rVV10_effective_screening_length_A": 0.003}}, "polarised_upwards": {"outcome": "It stays polar, with 100% of the bulk's polarisation across its middle.", "between_the_outermost_cation_planes_A": 34.17, "barriers_at_the_bottom_and_top_eV": {"HSE06's edges on r²SCAN+rVV10's line-up": {"for_electrons": [1.33, 1.27], "for_holes": [2.18, 2.24]}, "r²SCAN+rVV10": {"for_electrons": [1.02, 0.96], "for_holes": [1.77, 1.83]}, "PBEsol": {"for_electrons": [0.9, 0.77], "for_holes": [1.49, 1.61]}, "LDA": {"for_electrons": [0.85, 0.7], "for_holes": [1.48, 1.63]}, "RPBE": {"for_electrons": [0.92, 0.79], "for_holes": [1.56, 1.69]}, "PBEsol_on_a_finer_k-mesh": {"for_electrons": [0.89, 0.77], "for_holes": [1.49, 1.62]}}, "upward_field_in_the_film_MV_per_cm": {"r²SCAN+rVV10": -0.2, "PBEsol": -0.4, "LDA": -0.4, "RPBE": -0.4}, "r²SCAN+rVV10_in_the_middle": {"upward_polarisation_of_its_structure_at_no_field_uC_per_cm2": 84.7, "upward_displacement_field_uC_per_cm2": 84.6, "strain_across_the_film_percent": 0.1}, "r²SCAN+rVV10_cation_planes_from_the_bottom": {"height_A": [0.0, 1.93, 4.27, 6.17, 8.52, 10.43, 12.78, 14.69, 17.04, 18.95, 21.3, 23.21, 25.57, 27.48, 29.82, 31.72, 34.17], "cations'_offset_above_their_layer's_anions_A": [0.9, 0.38, 0.47, 0.35, 0.48, 0.36, 0.48, 0.36, 0.49, 0.36, 0.49, 0.36, 0.48, 0.36, 0.47, 0.36, 0.58], "that_offset_in_the_bulk_A": [0.48, 0.36, 0.48, 0.36, 0.48, 0.36, 0.48, 0.36, 0.48, 0.36, 0.48, 0.36, 0.48, 0.36, 0.48, 0.36, 0.48], "states_at_the_Fermi_level_per_eV_and_cation": [0.061, 0.022, 0.002, 0.00052, 9.2e-05, 1.8e-05, 7e-06, 1e-06, 1.5e-06, 1.3e-06, 8.4e-06, 2.6e-05, 0.00012, 0.00073, 0.0043, 0.02, 0.17], "cations'_mean_Bader_charge_e": [1.28, 2.44, 1.39, 2.46, 1.4, 2.46, 1.4, 2.46, 1.4, 2.46, 1.4, 2.46, 1.4, 2.46, 1.4, 2.47, 0.95]}, "r²SCAN+rVV10_interfaces": {"bottom": {"outermost_cations_to_the_electrode's_first_plane_A": 2.51, "that_plane's_buckling_A": 0.28, "outermost_non-metals'_heights_beyond_those_cations_A": {"O": [0.36, 1.45]}, "contacts_from_the_film_to_the_electrode": [{"pair": "O–Cu", "per_nm2": 15.7, "shortest_and_mean_A": [1.97, 2.06]}, {"pair": "Pb–Cu", "per_nm2": 12.6, "shortest_and_mean_A": [2.83, 2.86]}], "this_face_has_reacted": "The electrode took 1 of the film's O in each cell, against 2 of its cations in a plane.", "Bader_charge_of_the_electrode's_nearer_half_e_per_nm2": 2.94, "outermost_non-metals'_mean_Bader_charges_e": {"O": -1.2}, "search": "PET-MAD relaxed 2 structures, and DFT tried 2. In J/m² over the chosen one, as the mean of both polarities, they had 0.00, 0.13 in r²SCAN+rVV10, roughly, and 0.00, 0.18 on PET-MAD."}, "top": {"outermost_cations_to_the_electrode's_first_plane_A": 2.44, "that_plane's_buckling_A": 0.14, "outermost_non-metals'_heights_beyond_those_cations_A": {"O": [-0.68, -0.49]}, "contacts_from_the_film_to_the_electrode": [{"pair": "Pb–Cu", "per_nm2": 12.6, "shortest_and_mean_A": [2.69, 2.79]}], "Bader_charge_of_the_electrode's_nearer_half_e_per_nm2": -0.97, "outermost_non-metals'_mean_Bader_charges_e": {"O": -1.2}, "search": "PET-MAD relaxed 2 structures, and DFT tried 2. In J/m² over the chosen one, as the mean of both polarities, they had 0.00, 0.13 in r²SCAN+rVV10, roughly, and 0.00, 0.18 on PET-MAD."}}, "r²SCAN+rVV10_structure": {"formula": "O50Pb18Ti8Zr8Cu30", "cell_A": [[5.64, 0.0, 0.0], [0.0, 5.64, 0.0], [0.564, 1.692, 48.046]], "only_these_atoms_are_printed": "those from 0.7 Å inside the outermost cations' planes to 3.7 Å outside", "atoms_x_y_z_A": "Cu 3.93 3.46 -2.58; Cu 0.52 4.60 -2.57; Cu 5.08 1.25 -2.55; Cu 1.65 2.38 -2.54; Cu 2.79 0.09 -2.30; O 5.58 2.94 -1.45; O 2.99 5.48 -0.36; Pb 5.47 5.60 -0.01; Pb 2.81 2.93 0.01; O 0.13 2.46 33.49; O 3.01 0.35 33.68; Pb 2.57 2.65 34.17; Pb 5.35 0.10 34.18; Cu 2.77 0.14 36.52; Cu 3.88 3.49 36.62; Cu 5.03 1.26 36.64; Cu 0.48 4.63 36.64; Cu 1.61 2.39 36.66"}}, "notes_on_the_results": {"doubts": ["In this stack, the bottom face reacted in the search and isn't abrupt, as the electrode took 1 of the film's O in each cell, against 2 of its cations in a plane."]}, "run_times": ["r²SCAN+rVV10 relaxation of the film's bulk crystal in VASP (10 atoms): 1,257 s on 32 vCPUs (AMD EPYC).", "r²SCAN+rVV10, PBEsol, LDA, RPBE, TASK band edges of the film's bulk crystal in VASP (10 atoms): 85 s on 32 vCPUs (Intel Xeon).", "r²SCAN+rVV10, HSE06 band edges of the film's bulk crystal in VASP (10 atoms): 693 s on 32 vCPUs (Intel Xeon).", "r²SCAN+rVV10 Berry phases and PBEsol optical permittivity of the film's bulk crystal in VASP (10 atoms): 936 s on 32 vCPUs (AMD EPYC).", "r²SCAN+rVV10 relaxation of an electrode's bulk crystal in VASP (4 atoms): 247 s on 16 vCPUs (AMD EPYC).", "search for an interface's structure with the learned potential PET-MAD, 2 runs (64 atoms): 52 s each on 8 vCPUs (AMD EPYC).", "first relaxation of a capacitor with the learned potential PET-MAD, 3 runs (74 to 114 atoms): 24 to 40 s each on 8 vCPUs (AMD EPYC, Intel Xeon).", "r²SCAN+rVV10 relaxation of a capacitor in VASP, with steps from PET-MAD, 4 runs (74 to 114 atoms): 3,848 to 9,649 s each on 32 vCPUs (AMD EPYC, Intel Xeon).", "r²SCAN+rVV10 single point of a capacitor in VASP, with Bader charges by critic2 (114 atoms): 2,312 s on 32 vCPUs (AMD EPYC).", "PBEsol, LDA, RPBE single points of a capacitor in VASP (114 atoms): 1,805 s on 32 vCPUs (AMD EPYC).", "PBEsol single point of a capacitor in VASP (114 atoms): 2,591 s on 32 vCPUs (AMD EPYC).", "r²SCAN+rVV10 single point of a capacitor with spin in VASP (114 atoms): 8,117 s on 32 vCPUs (Intel Xeon).", "single points of a capacitor in VASP, with no result: 4,203 s on 32 vCPUs (AMD EPYC).", "r²SCAN+rVV10 band edges and Berry phase of a crystal that repeats the film's middle in VASP (10 atoms): 116 s on 32 vCPUs (AMD EPYC)."]}